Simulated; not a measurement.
{"series": "CH2C(CH2)N* → CH2CN* + CH2* on NiSi(111)", "what_changes": "the layer that covers the face", "about": "These values are gathered from the members' own records, and the series may have further members that aren't given here. A pair of members is compared in the methods that have both. The methods disagree on it if two put it in opposite orders, each by more than any stated margin, and it's otherwise too close to tell if one is within that margin. Signs are counted likewise. A percentage is null where the mean size is within the margin. Agreement between methods doesn't show that they're right.", "quantities": [{"quantity": "the top above the reactants, in eV", "methods_and_checks": ["Plane-wave PAW DFT. rev-vdW-DF2 made the structures and vibrations, from starts that learned potentials proposed, and r²SCAN+rVV10, optB88-vdW and RPBE are single points on those structures. optB88-vdW is close kin to rev-vdW-DF2, so their agreement shows little. RPBE has no dispersion, so it binds large fragments too weakly, to the slab and to each other. A star marks what is adsorbed. Energies are electronic, with no zero-point energy unless they say so. PET-MAD ran with D3 dispersion. A covered cell keeps its whole layer, and no barrier to getting through that is counted. Against 15 barriers of small molecules on Ru, Rh, Ir and NiAl, derived from measurements (three are those of functionals that match molecular beams, one of them RPBE), the mean absolute error was 0.41 eV (46% of the mean size) in rev-vdW-DF2, 0.50 (55%) in r²SCAN+rVV10, 0.35 (39%) in optB88-vdW and 0.16 (18%) in RPBE. On average rev-vdW-DF2 put the 7 from the gas 0.56 eV (77%) too low, the 5 splittings on the surface 0.29 eV (31%) too low and the 3 recombinations 0.28 eV (22%) too high. In rev-vdW-DF2, 29 differences between them of over 0.2 eV (0.87 on average) were 58% off, and 86% had the right sign. So rev-vdW-DF2 missed our pass mark (0.2 eV and 25%, with differences under 50% off and 85% right in sign). RPBE met it. Trends between faces are barely tested. No measured case had a halogen, a precursor or a large ligand, or was on Mo or a silicide. That check is of clean faces. Among spectators only two values were checked, water's binding among O on Ru and CO's barrier to burning among O on Rh (with 0.44 of a layer, against the measured 0.5), and the mean absolute error was 0.18 eV (20% of the mean size) in rev-vdW-DF2, 0.33 (37%) in r²SCAN+rVV10, 0.18 (21%) in optB88-vdW and 0.27 (30%) in RPBE. These are too few for a pass."], "members": [{"member": "none", "rev-vdW-DF2": 1.95, "r²SCAN+rVV10": 2.1, "optB88-vdW": 2.02, "RPBE": 2.02}, {"member": "Ni*, 3 in the cell, or 2.6 a nm²", "note": "Its own record lists doubts.", "rev-vdW-DF2": 1.55, "r²SCAN+rVV10": 1.66, "optB88-vdW": 1.5, "RPBE": 1.42}, {"member": "Si*, 15 in the cell, or 13.0 a nm²", "note": "Its own record lists doubts.", "rev-vdW-DF2": 2.49, "r²SCAN+rVV10": 2.71, "optB88-vdW": 2.44, "RPBE": 2.53}], "agreement": {"margin": 0.05, "all methods but RPBE": {"on_each_member's_sign": {"agree": 3, "disagree": 0}, "on_each_pair's_order": {"agree": 3, "disagree": 0}}, "all methods": {"on_each_member's_sign": {"agree": 3, "disagree": 0}, "on_each_pair's_order": {"agree": 3, "disagree": 0}}, "r²SCAN+rVV10 against rev-vdW-DF2": {"on_each_member's_sign": {"agree": 3, "disagree": 0}, "on_each_pair's_order": {"agree": 3, "disagree": 0}, "mean_difference": 0.16, "mean_absolute_difference_as_percent_of_the_mean_size": 8.0, "mean_absolute_difference_in_changes_between_members_as_percent_of_their_mean_size": 11.7}, "optB88-vdW against rev-vdW-DF2": {"on_each_member's_sign": {"agree": 3, "disagree": 0}, "on_each_pair's_order": {"agree": 3, "disagree": 0}, "mean_difference": -0.01, "mean_absolute_difference_as_percent_of_the_mean_size": 2.8, "mean_absolute_difference_in_changes_between_members_as_percent_of_their_mean_size": 12.8}, "RPBE against rev-vdW-DF2": {"on_each_member's_sign": {"agree": 3, "disagree": 0}, "on_each_pair's_order": {"agree": 3, "disagree": 0}, "mean_difference": -0.00667, "mean_absolute_difference_as_percent_of_the_mean_size": 4.0, "mean_absolute_difference_in_changes_between_members_as_percent_of_their_mean_size": 21.3}}}]}